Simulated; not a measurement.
{"formula": "BAs", "space_group": "F-43m", "property": "quasiparticle band gap", "method": {"name": "G₀W₀ from r²SCAN, without phonons or spin–orbit coupling, but for the values that name the coupling", "program": "dft", "known_error": "In our tests on 44 semiconductors without heavy atoms, none an oxide, G₀W₀ from r²SCAN missed the measured band gap by 0.15 eV on average, and was more often too wide."}, "notes": ["For the gap with spin–orbit coupling, each band edge is moved as the coupling moves it in r²SCAN.", "The DFT code gives the quasiparticle levels, and our own scripts extrapolate them in plane waves and k-points and interpolate them onto a denser mesh of k-points.", "Coordinates of k are in the reciprocal axes of the conventional cell."], "structure": {"cell": {"a": 4.784}, "sites": [["B", "4a", 0, 0, 0], ["As", "4c", 0.25, 0.25, 0.25]], "relaxed_in": "r²SCAN", "starting_structure": "a measured one from the Crystallography Open Database"}, "values": {"band_gap_eV": 2.07, "gap_type": "indirect", "valence_top_at": "Γ", "conduction_bottom_at": "near k = (0.82, 0, 0)", "least_direct_gap_eV": 4.29, "least_direct_gap_at": "Γ", "numerical_error_eV": 0.06, "quasiparticle_weight_at_valence_top": 0.81, "quasiparticle_weight_at_conduction_bottom": 0.82, "gap_between_the_same_states_in_r²SCAN_eV": 1.38, "gap_between_the_same_states_with_bare_exchange_eV": 6.6, "band_gap_with_spin_orbit_eV": 2.0, "least_direct_gap_with_spin_orbit_eV": 4.09}, "measured": ["The measured band gap is 1.82 eV, an indirect gap, at room temperature, by optical absorption, on a single crystal, taken here to be of the form with space group F-43m (Kang et al., arXiv:1911.11281, 2019).", "The measured least direct gap is about 4.12 eV, at room temperature, by spectroscopic ellipsometry, on single crystals (Song et al., arXiv:1911.04914, 2019).", "A measured gap includes the effects of vibrations and of spin–orbit coupling, which usually narrow it, and an optical one is lower again by the exciton's binding. Where the gap is indirect, a value that isn't said to be direct or indirect may be the lowest direct gap.", "Measured: band gap 1.8 eV (approximate value).", "Measured: band gap 1.82 eV (zincblende).", "Measured: band gap 1.82 eV (cubic (zinc blende), single crystal, 300 K, UV-visible absorption).", "Measured: smallest direct gap 4.12 eV (zinc blende, 300 K, spectroscopic ellipsometry).", "Measured: smallest direct gap 4.12 eV (298 K, ellipsometry)."], "ground_state": {"method": "r²SCAN", "program": "dft", "energy_above_hull_meV_per_atom": 19, "band_gap_eV": 1.38, "magnetic_order": "none"}, "notes_on_the_results": {"notes": ["On 512 k-points, with the screening and the empty bands cut off at 100 eV, G₀W₀'s gap is an unconverged 1.83 eV. Extrapolating the mesh, from 216 and 512 points, changes that by +0.01 eV. Extrapolating the basis, by runs with harder PAW files and cutoffs of up to 600 eV on a coarser mesh, changes it by +0.23 eV. An edge lies between the mesh's points, where the correction is interpolated. The numerical error is about ±0.06 eV, mostly from the basis."]}, "run_times": {"this_property": ["G₀W₀@r²SCAN quasiparticle energies with their ground state, 6 runs (2 atoms): from 2 s (16 k-points, 71 bands, 100 eV screening cutoff) to 47 s (16 k-points, 923 bands, 600 eV screening cutoff) on 4 vCPUs (Intel Xeon), summing to 2.2 min.", "r²SCAN single point with band energies, 2 runs (2 atoms, 7×7×7 k-mesh): 1 s (bands at 34 k-points) and 1 s (bands at 2 k-points) on 4 vCPUs (Intel Xeon).", "r²SCAN+SOC single point with band energies (2 atoms, 7×7×7 k-mesh, with a search for the band edges): 5 s on 4 vCPUs (Intel Xeon).", "Together these used 9.1 vCPU-minutes."]}}